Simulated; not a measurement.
{"formula": "TiW3", "space_group": "Fm-3m", "property": "optical response and colour of a metal", "method": {"name": "r²SCAN", "program": "dft", "known_error": "In our tests on 21 metals, its reflectance near 633 nm missed the measured one by 4 percentage points in the median, but by 19 to 28 in copper, TiN and AuAl₂, and in an earlier test by 38 in VN."}, "notes": ["The spectrum is that of independent particles, without local fields or spin–orbit coupling. The free electrons' damping isn't calculated, but taken as 0.1 eV. The transitions between bands are smeared by 0.1 eV, and their lifetimes, which would smooth peaks and dips, are left out.", "A reflectance is a flat surface's at normal incidence, and the colour is that of its mirror reflection in daylight. They and ε are means over polarisations. The film is free-standing and has that mean ε, and the sunlight is AM1.5G. The sphere is far smaller than the wavelength, and a value for a range is a mean over photon energy.", "The lowest plasmon is taken as the first energy at which ε₁ rises through zero with an ε₂ under 2, or under 5 if that zero is sharp. The strongest peak of energy loss can lie far higher. Over 8 eV ε₁ often grazes zero, so the plasmon can be many eV wide, and another zero could have counted. Its energy hasn't been tested against measurement."], "caution": "The crystal's structure or ground state is in some doubt; see the notes after the results.", "structure": {"cell": {"a": 6.32}, "sites": [["Ti", "4a", 0, 0, 0], ["W", "4b", 0.5, 0.5, 0.5], ["W", "8c", 0.25, 0.25, 0.25]], "relaxed_in": "r²SCAN", "starting_structure": "an ordered model of a disordered alloy, made by putting other elements into a structure from the Materials Project or the Crystallography Open Database and relaxing it with the learned potential PET-OMat"}, "values": {"unscreened_plasma_energy_of_free_electrons_eV": 7.43, "lowest_plasmon_eV": 15.49, "interband_onset_eV": null, "reflectance_percent": {"450 nm": 51, "550 nm": 54, "633 nm": 53, "650 nm": 54}, "permittivity_at_633_nm": {"ε1": 1.2, "ε2": 21}, "interband_ε2": {"0.5 eV": 67, "0.75 eV": 26, "1 eV": 16, "1.25 eV": 20, "1.5 eV": 24, "2 eV": 21, "3 eV": 17, "5 eV": 20}, "colour_CIELAB": {"L*": 78, "a*": -1, "b*": 2, "C*": 3}, "sunlight_absorbed_by_an_opaque_piece_percent": 36, "daylight_through_a_10_nm_film_percent": 20, "absorption_of_a_small_sphere_in_water_um2_per_um3": {"400 to 700 nm": 12, "700 to 1350 nm": 5.2}, "mean_interband_ε2_from_800_to_2500_nm": 27}, "ground_state": {"method": "r²SCAN", "program": "dft", "energy_above_hull_meV_per_atom": 35, "magnetic_order": "none"}, "notes_on_the_results": {"notes": ["The mean ε₁ first rises through zero at 1.90 eV, but with an ε₂ of 20 that is too damped to count as a plasmon. The lowest zero that is sharp, or has little loss, is the plasmon at 15.49 eV.", "Up to 8 eV, the mean ε₂ of the transitions between bands has local peaks of 24 at 1.5 eV and 23 at 5.3 eV. It is already over 1 at 0.3 eV, the lowest energy that is looked at, so no onset is given. A clear window, in which it stays under 1 just above the plasmon, is looked for only where the plasmon lies under 5 eV.", "The absorption of a small sphere of it in water has no strong, clear peak between 0.5 and 5 eV, but rises to 27 μm² per μm³ by 5 eV. The sphere's plasmon needs ε₁ near −3.5 and a small ε₂.", "The remaining notes are on the crystal's structure and ground state.", "Another structure of this formula, one built by analogy with a form of TiMo₃, in space group Immm, lies 12 meV per atom below the crystal."]}, "run_times": {"this_property": ["r²SCAN single point with independent-particle optics (4 atoms, 1,024 k-points, 40 empty bands): 55 s on 4 vCPUs (AMD EPYC)."]}}